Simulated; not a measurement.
{"film": "amorphous SnO₂", "guest": "Cs", "method": "Plane-wave PAW DFT in our DFT code, at Γ, in fixed periodic cells with one added atom of the guest. Many starts were proposed by a learned potential, and r²SCAN found every structure here, with a cutoff of 330 eV, coarse grids and a held total spin. Energies are single points at those structures, with a free spin and the program's search for lower electronic states, in r²SCAN, r²SCAN+rVV10 and PBEsol at 570 eV, and in HSE06 and DD-PBE0 at 510 eV. (The cutoffs are smooth, and the program's warnings quote their upper ends, 10% higher.) Another method may prefer another site, spin or path than r²SCAN's. DD-PBE0 is PBE0 with 1/ε∞ of exact exchange, here 0.23. A full shell with a wide gap was tested for a magnetic state only in r²SCAN. There is no spin–orbit coupling, and no thermal or zero-point term. A cell's highest filled and lowest empty Kohn–Sham levels are given where they lie at the guest, shifted for its images, which can put them outside the gap.", "cells": "The film is modelled by 6 periodic cells, with no surface, which were chosen from 8 for a low energy and a wide gap. First the learned potential PET-MAD-S 1.6 quenched them from the melt at a median rate of about 60 K/ps, with springs to keep hot anions from pairing. r²SCAN, in an earlier build of our DFT code, then aged each by keeping whichever of over 100 local disturbances lowered it, and r²SCAN+rVV10 relaxed it to zero stress. This record uses 2 of them.", "check_against_measurements": "We found no measured energy of solution or charge level to check these against. Ten ions' bonds in silica, two silicate glasses and As₂Se₃ were a mean of 3.7% from those in X-ray absorption, and mostly too long, which missed our mark of 3%. The measured ions have compensating charges nearby, which these lack, and six are in a glass of another composition.", "known_errors": "Cells scatter by a median 0.14 eV, and in 10 trials another seed's first search moved the stablest energy by a mean of 0.15 eV (each about 6% of a typical one), and at worst by 0.65 eV. In cells four times as large, 9 energies at charge +1 moved by a mean of 0.02 eV (about 1%), 16 at +2 by 0.10 eV (2%), and 10 at higher charges by 0.25 eV (5%), and at worst by 0.53 eV. About a tenth of charged sites have a potential that is centred away from the guest, and can be further off. VASP's r²SCAN, at the same structures, differed from 21 energies of solution by a mean of 0.04 eV (1.5%). A search twice as hard found a site over 0.1 eV lower for 16 of 81 charges, and ended that much higher for 3. Real films have rarer and deeper sites, and other defects, than a few small cells do, and their density may differ.", "film_alone": {"atoms_in_a_cell": {"O": 70, "Sn": 35}, "density_g_per_cm3": 6.86, "r²SCAN_permittivity_at_Γ_as_a_median_of_three_cells": {"static": 14.66, "optical": 4.26}, "gap_at_Γ_eV": {"r²SCAN": 1.22, "r²SCAN+rVV10": 1.19, "PBEsol": 0.62, "HSE06": 2.26, "DD-PBE0": 2.8}}, "definitions": "An energy of solution is that of moving one atom from its own crystal (bcc Cs, relaxed in each semilocal method on a dense mesh), or from the vacuum, to the lowest site found in a cell. Any electrons go to or from the middle of that method's gap. A real contact sets another Fermi level, and each eV higher adds the charge × 1 eV, so a negative energy needn't mean that the metal dissolves. A charge is the whole cell's, and needn't be the guest's oxidation state. Its images are corrected by Kumagai and Oba's scheme. Charges from 0 to +1 were tried. A learned potential relaxed over 100 starts in a cell, in its voids and its bonds, and at each charge r²SCAN relaxed the lowest few and some others. The guest replaces no atom, so a slow reaction with the film could end lower. A charge has values only if r²SCAN leaves no loose electron, hole or spin in the film in at least half of the cells, though the film's own bonds may take up or give a pair of electrons. A level under 0 or over the gap lies in a band. Two of the film's atoms count as bonded up to 0.33 Å over their covalent radii's sum, unless both are Si, Ge, B or P and they share two or more N, O or C neighbours. A bond is listed as broken or made only if their distance also changes by over 0.5 Å, and a metal's contacts with metals, Si or Ge aren't listed.", "stablest_charge_at_mid-gap": {"r²SCAN": "+1", "r²SCAN+rVV10": "+1", "PBEsol": "+1", "HSE06": "+1", "DD-PBE0": "+1"}, "its_mean_energy_of_solution_eV": {"from_its_crystal": {"r²SCAN+rVV10": -2.47, "PBEsol": -2.04}, "from_the_free_atom": {"r²SCAN+rVV10": -3.24, "PBEsol": -2.81, "HSE06": -2.84, "DD-PBE0": -2.81}}, "references'_moments_μB": {"the_free_atom": 1.0}, "methods_agree_on": {"the_sign_from_its_crystal": true, "the_sign_from_the_free_atom": true}, "by_charge": {"+1": {"mean_from_its_crystal_eV": {"r²SCAN+rVV10": -2.47, "PBEsol": -2.04}, "mean_from_the_free_atom_eV": {"r²SCAN+rVV10": -3.24, "PBEsol": -2.81, "HSE06": -2.84, "DD-PBE0": -2.81}, "r²SCAN_lowest_sites": {"cell 1": {"charge_correction_in_that_eV": 0.14, "film's_bonds_changed": {"broken": {"Sn–O": 8}, "made": {"Sn–O": 8}}, "neighbours_Å": "O 2.56, O 2.74, O 2.85, O 2.97, O 3.04, O 3.12, O 3.19, O 3.25, O 3.33, O 3.35, O 3.69", "guest's_Bader_charge_e": 0.85, "cell's_moment_μB": 0, "highest_filled_level": {"over_the_film's_valence_edge_eV": -0.01, "share_on_the_guest": 0.11}}, "cell 2": {"from_its_crystal_eV": -1.84, "charge_correction_in_that_eV": 0.07, "film's_bonds_changed": {"broken": {"Sn–O": 15}, "made": {"Sn–O": 12}}, "neighbours_Å": "O 2.61, O 2.63, O 2.82, O 2.94, O 2.96, O 3.03, O 3.07, O 3.14, O 3.29, O 3.31, O 3.36, O 3.58", "guest's_Bader_charge_e": 0.85, "cell's_moment_μB": 0, "highest_filled_level": {"over_the_film's_valence_edge_eV": -0.15, "share_on_the_guest": 0.04}}}}}, "charges_with_no_value": {"0": "In r²SCAN an electron lies in the film, away from the guest, in most or all of the cells."}, "run_times": ["the guest's starting places, by geometry alone, 2 runs: 6 to 7 s each on 4 vCPUs (AMD EPYC 9755).", "relaxations with a learned potential, and not DFT, 8 runs (106 atoms): 7 to 28 s each on one shared H100.", "relaxations at each charge, in r²SCAN at the searches' cutoff, in our DFT code, 2 runs (106 atoms): 39 to 42 s each on one H100.", "single points in r²SCAN, then r²SCAN+rVV10, then PBEsol, with the search for lower states, in our DFT code, 4 runs (105 to 106 atoms): 126 to 214 s each on 8 vCPUs (AMD EPYC, AMD EPYC 9755).", "single points in HSE06, then DD-PBE0, with the search for lower states, in our DFT code, 2 runs (105 atoms): 25 to 34 s each on one H200.", "single points in HSE06, then DD-PBE0, with the search for lower states, in our DFT code, 2 runs (106 atoms): 28 s each on one H100.", "relaxations of the film with the guest taken out, in r²SCAN at the searches' cutoff, in our DFT code, 2 runs (105 atoms): 79 to 91 s each on 4 vCPUs (AMD EPYC 9755).", "single points in r²SCAN, with the search for lower states, in our DFT code, 2 runs (105 atoms): 61 to 72 s each on 8 vCPUs (AMD EPYC 9755).", "relaxations at each charge, in r²SCAN at the searches' cutoff, in our DFT code: 2 s on 4 vCPUs (AMD EPYC 9755).", "the free atom in r²SCAN, in our DFT code (1 atoms): 30 s on 8 vCPUs (AMD EPYC).", "the free atom in r²SCAN+rVV10, in our DFT code (1 atoms): 37 s on 8 vCPUs (AMD EPYC).", "the free atom in PBEsol, in our DFT code (1 atoms): 22 s on 8 vCPUs (AMD EPYC).", "the free atom in HSE06, in our DFT code (1 atoms): 32 s on 8 vCPUs (AMD EPYC).", "the free atom in DD-PBE0, in our DFT code (1 atoms): 49 s on 8 vCPUs (AMD EPYC 9755).", "the guest's own crystal, relaxed in r²SCAN, in our DFT code (1 atoms): 26 s on 8 vCPUs (AMD EPYC).", "the guest's own crystal, relaxed in r²SCAN+rVV10, in our DFT code (1 atoms): 19 s on 8 vCPUs (AMD EPYC).", "the guest's own crystal, relaxed in PBEsol, in our DFT code (1 atoms): 12 s on 8 vCPUs (AMD EPYC)."]}